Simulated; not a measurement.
{"formula": "BaSrBe2Cl8", "space_group": "R-3", "property": "relaxed structure and formation energy", "method": {"name": "r²SCAN+rVV10", "program": "dft"}, "notes": ["A learned potential took the relaxation's first steps, and DFT finished it. No distortion of lower symmetry was looked for, except any that an order of spins or orbitals brings, so the crystal may be unstable against one.", "The hull is built from a list of measured and predicted phases of these elements, in the same method. Most of those were relaxed by a learned potential and then loosely by DFT, which in a few left the potential's cell as it was.", "A label such as Cl1 counts that element's sites, in the structure's order.", "The formation energy is relative to bcc Ba, fcc Sr (ferromagnetic in r²SCAN+rVV10, unlike the real metal; the moments lower that metal by about 8 meV per Sr atom), hcp Be and Cl₂ molecules.", "Our list of phases has no other structure of this formula, so none was compared.", "The gap of a halide in r²SCAN+rVV10 is typically 25 to 35% too narrow, by our tests."], "structure": {"cell": {"a": 6.164, "c": 26.467}, "sites": [["Ba", "3a", 0, 0, 0], ["Sr", "3b", 0, 0, 0.5], ["Be", "6c", 0, 0, 0.257], ["Cl", "6c", 0, 0, 0.3325], ["Cl", "18f", 0.0041, 0.3807, 0.4347]], "relaxed_in": "r²SCAN+rVV10", "before_relaxation": {"source": "a calculated one from the Alexandria database", "space_group": "R-3", "cell": {"a": 6.269, "c": 27.146}, "sites": [["Ba", "3a", 0, 0, 0], ["Sr", "3b", 0, 0, 0.5], ["Be", "6c", 0, 0, 0.2562], ["Cl", "6c", 0, 0, 0.3301], ["Cl", "18f", 0.009, 0.3799, 0.4344]]}}, "values": {"formation_energy_eV_per_atom": -2.334, "energy_above_hull_meV_per_atom": 23, "cohesive_energy_eV_per_atom": 4.2, "band_gap_eV": 6.09, "gap_is_direct": false, "least_direct_gap_eV": 6.18, "density_g_per_cm3": 3.01, "volume_Å3_per_atom": 24.19, "magnetic_order": "none", "dimensions_of_bonding": 3, "is_polar": false, "nearest_neighbours_Å": {"Be–Cl": 2.0, "Sr–Cl": 2.9, "Ba–Cl": 3.32}, "neighbours": {"Ba": "12 Cl (6 at 3.32 and 6 at 3.56 Å) [BaCl₁₂ cuboctahedron]", "Sr": "6 Cl at 2.90 Å [SrCl₆ octahedron]", "Be": "4 Cl (1 at 2.00 and 3 at 2.02 Å) [BeCl₄ tetrahedron]", "Cl1": "1 Be at 2.00 Å and 3 Ba at 3.56 Å", "Cl2": "1 Be at 2.02 Å, 1 Sr at 2.90 Å and 1 Ba at 3.32 Å"}, "lowest_mixture_of_other_formulas": [{"formula": "BaBeCl4", "space_group": "P2_1/c", "share_of_atoms": 0.5, "formation_energy_eV_per_atom": -2.382, "structure_is_by_analogy": true}, {"formula": "SrBeCl4", "space_group": "Pnna", "share_of_atoms": 0.5, "formation_energy_eV_per_atom": -2.333, "structure_is_by_analogy": true}], "energy_above_that_mixture_meV_per_atom": 23}, "notes_on_the_results": {"notes": ["Through its 12 Cl, Ba shares edges with 6 Ba and 6 Be, and corners with 6 Sr. Through its 6 Cl, Sr shares corners with 6 Ba and 6 Be. Through its 4 Cl, Be shares edges with 3 Ba, and corners with 3 Sr.", "No moments survive from a start with parallel spins.", "The band gap is indirect, from Γ to the zone-boundary point k = (0, 0.5, 1). The least direct gap lies at the zone-boundary point k = (0, 0.5, 1). Here k is in the reciprocal axes of the conventional cell."], "on_the_method": {"known_error": "On compounds with a large volume per atom in our tests, it missed measured formation enthalpies by 0.06 eV per atom and volumes by 1.7% on average. Its competing phases and elements may have used any of our builds. Put on one zero, their energies agreed within 0.13 meV per atom in nine of ten, but about one magnetic run in fifty ended in another state."}}, "run_times": {"relaxation_and_ground_state": ["The learned potential PET-MAD, first guess at the structure, which DFT may not use (12 atoms): 15 s on 4 vCPUs (AMD EPYC).", "r²SCAN+rVV10 single point (12 atoms, 32 k-points, spin-polarised): 18 s on 4 vCPUs (Intel Xeon).", "r²SCAN+rVV10 single point (12 atoms, 196 k-points): 5 s on 16 vCPUs (AMD EPYC).", "r²SCAN+rVV10 relaxation (12 atoms, 32 k-points, 5 steps): 6 s on 16 vCPUs (Intel Xeon).", "r²SCAN+rVV10 single point with band energies (12 atoms, 32 k-points, bands at 51 k-points): 5 s on 16 vCPUs (AMD EPYC).", "r²SCAN+rVV10 single point with band energies (12 atoms, 32 k-points, bands at 26 k-points): 18 s on 4 vCPUs (Intel Xeon).", "Together these used 7.7 vCPU-minutes."]}}